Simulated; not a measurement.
{"formula": "NpSe4Cl6", "space_group": "P-1", "property": "Bader charges", "method": {"name": "r²SCAN+rVV10, with Bader's analysis of the density", "program": "our DFT code", "known_error": "In our tests on over 100 crystals, our DFT code's and VASP's mean charges of an element differed by 0.01 e in the median, and by about 0.3 e at most, in perchlorates, where our DFT code's match a calculation with all the electrons."}, "notes": ["Sites are numbered by element in the order of the structure's list, and are given only where an element's atoms differ by 0.05 e or more.", "A Bader charge is not an oxidation state: in a salt it's usually smaller, and in an alloy it also counts how the atoms share the space.", "Our own script averages the atoms' charges, and gives any maximum of the density on a bond between two like atoms of a non-metal or metalloid to those atoms.", "The values leave out spin–orbit coupling.", "The remaining notes are on the crystal's structure and ground state.", "A partly filled 5f shell has several states in r²SCAN, and a calculation can end in one that is up to 0.1 eV per atom above the lowest, with another gap and another ranking of the magnetic orders.", "The ground state's moments on neptunium are the spins alone, without the orbital moments that spin–orbit coupling brings. The real moments on neptunium, and their order, may be quite different, or they may vanish.", "r²SCAN puts the filled 5f levels of neptunium too high and the empty ones too low, so the real gap may be much wider than r²SCAN's, as it was by 1.5 to 2 eV in our tests of three dioxides.", "With spin–orbit coupling a gap in r²SCAN+rVV10 is usually too narrow, so it needn't be nearer the real one than the gap without.", "r²SCAN+rVV10 can choose the wrong magnetic order, or give one to a crystal that really has none."], "caution": "The crystal's structure or ground state is in some doubt; see the notes after the results.", "structure": {"cell": {"a": 7.297, "b": 7.206, "c": 8.131, "alpha": 96.93, "beta": 111.27, "gamma": 119.94}, "sites": [["Np", "1a", 0, 0, 0], ["Se", "2i", 0.1379, 0.762, 0.5026], ["Se", "2i", 0.2389, 0.5822, 0.6969], ["Cl", "2i", 0.2188, 0.1921, 0.8105], ["Cl", "2i", 0.2678, 0.3949, 0.2666], ["Cl", "2i", 0.3263, 0.9193, 0.1535]], "relaxed_in": "r²SCAN+rVV10", "starting_structure": "a guess, made by putting other elements into another crystal's structure, and relaxing or resizing it with learned potentials"}, "values": {"mean_charges_e": {"Np": 2.31, "Se": 0.33, "Cl": -0.61}, "charges_of_unlike_sites_e": {"Se1": 0.31, "Se2": 0.36}, "mean_basin_volumes_Å3": {"Np": 18.2, "Se": 26.2, "Cl": 31.9}}, "ground_state": {"method": "r²SCAN+rVV10", "program": "our DFT code", "energy_above_hull_meV_per_atom": 0, "magnetic_order": "ferromagnetic", "kind_of_order_is_decided_in_this_method": false}, "notes_on_the_results": {"notes": ["The remaining notes are on the crystal's structure and ground state.", "The crystal's relaxation moved far from the starting structure.", "The magnetic order is undecided, since the lowest states are too close to rank with confidence. The spins lie 7.2 Å or more apart and hardly couple, so they would be paramagnetic at all but the lowest temperatures.", "The gap depends on the order: in r²SCAN+rVV10 and on the same k-points, another state, with opposed spins and no net moment, has a gap that is 0.05 eV wider."]}, "run_times": {"this_property": ["Our DFT code, r²SCAN+rVV10 single point with Bader charges (11 atoms, 150 k-points, spin-polarised): 3.8 min on 16 vCPUs (AMD EPYC)."]}}